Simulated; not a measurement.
{"formula": "AgAl3As2Se2", "space_group": "P-4m2", "property": "dielectric response", "method": {"name": "r²SCAN perturbation theory, at 0 K", "program": "dft"}, "notes": ["The indices and the reflectance, at normal incidence, hold well below the gap and above the vibrations, and the polarisability is by Clausius and Mossotti's relation. A single permittivity is a mean over directions, and the single index and the reflectance follow from the mean electronic permittivity. The principal indices are listed lowest first, and the birefringence is their spread.", "Tensors have x along a and y in the plane of a and b, and a Born tensor is that of the atom at its site's listed position, with a row for each direction of the field. An element's sites are numbered in the structure's order.", "The listed frequencies are harmonic, at Γ and transverse, with each degenerate set given once. Stability away from Γ wasn't calculated.", "The static permittivity is for a cell that keeps its shape, so it leaves out any part from a piezoelectric strain.", "The remaining notes are on the crystal's structure and ground state.", "r²SCAN puts Cu's and Ag's filled d levels too high, so such a compound's gap is typically 0.6 to 1.1 eV too narrow, and can close."], "caution": "Some of these results are doubtful; see the notes after them.", "values": {"static_permittivity": 9.22, "electronic_permittivity": 7.05, "ionic_permittivity": 2.17, "refractive_index": 2.66, "principal_refractive_indices": [2.646, 2.646, 2.672], "birefringence": 0.026, "reflectance_below_the_gap": 0.205, "electronic_polarisability_Å3_per_formula_unit": 30.4, "static_permittivity_tensor": [[9.38, 0, 0], [0, 9.38, 0], [0, 0, 8.89]], "electronic_permittivity_tensor": [[7.0, 0, 0], [0, 7.0, 0], [0, 0, 7.14]], "born_charges_e": [{"site": "Ag", "mean": 1.22, "tensor": [[1.06, 0, 0], [0, 1.06, 0], [0, 0, 1.54]]}, {"site": "Al1", "mean": 2.02, "tensor": [[2.09, 0, 0], [0, 2.09, 0], [0, 0, 1.86]]}, {"site": "Al2", "mean": 2.35, "tensor": [[2.36, 0, 0], [0, 2.61, 0], [0, 0, 2.08]]}, {"site": "As", "mean": -2.02, "tensor": [[-2.21, 0, 0], [0, -1.98, 0], [0, 0, -1.86]]}, {"site": "Se", "mean": -1.95, "tensor": [[-2.52, 0, 0], [0, -1.4, 0], [0, 0, -1.92]]}], "infrared_active_frequencies_cm-1": [38, 77, 102, 109, 137, 177, 310, 335, 351, 376, 400], "permittivity_that_each_adds": [0.05, 0.01, 0.01, 0.1, 0.27, 0.12, 0.46, 0.01, 0.79, 0.37, 0.0], "other_optical_frequencies_cm-1": [125, 210, 404], "highest_polar_longitudinal_frequency_cm-1": 405}, "structure": {"cell": {"a": 3.989, "c": 11.963}, "sites": [["Ag", "1a", 0, 0, 0], ["Al", "1d", 0, 0, 0.5], ["Al", "2f", 0.5, 0.5, 0.2622], ["As", "2g", 0, 0.5, 0.3806], ["Se", "2g", 0, 0.5, 0.8536]], "relaxed_in": "r²SCAN", "starting_structure": "a calculated one, made by putting other elements into a structure from the Materials Project or the Crystallography Open Database and relaxing it with the learned potential PET-OMat"}, "ground_state": {"method": "r²SCAN", "program": "dft", "energy_above_hull_meV_per_atom": 18, "magnetic_order": "none"}, "notes_on_the_results": {"notes": ["The k-mesh may be coarse for the vibrations. It wasn't refined further, since a small error in their forces would change the static permittivity by under 4%.", "Of the 2.17 that the ions add to the mean permittivity, 0.79 comes from the vibration at 351 cm⁻¹ (kinetic energy 73% Al and 27% As), 0.46 from that at 310 cm⁻¹ (75% Al and 25% Se) and 0.37 from that at 376 cm⁻¹ (78% Al and 19% As). The lowest vibration that adds 0.1 or more is at 137 cm⁻¹ (73% Se and 22% Ag), and adds 0.27. The polar vibrations' mean frequency, weighted by what each adds and taken over inverse squares, is 228 cm⁻¹. That leaves out those under 109 cm⁻¹, which together add only 0.06.", "The lowest optical vibration's kinetic energy is 53% Ag, 24% Se and 13% As, and the highest one's 84% Al."], "on_the_method": {"known_error": "In our tests against measurements, in r²SCAN, electronic permittivities over 5, in transition metals' compounds, were typically 16% too high (12 crystals), and static ones under 20 in those compounds were 13% off (10, mostly measured at room temperature)."}}, "run_times": {"this_property": ["r²SCAN DFPT Γ-point phonons, permittivity and Born charges with their ground state (8 atoms, 100 k-points, further k-points of its own for the field's response): 30 s on 16 vCPUs (AMD EPYC)."]}}